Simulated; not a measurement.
{"formula": "RhSbP", "space_group": "P2_1/c", "property": "point defect", "of": {"defect": "Ge on P's site"}, "method": {"name": "HSE06 supercell at one k-point, with the atoms held where r²SCAN left them after a search in PBEsol, and corrected for its size", "program": "VASP 6.6.1, with our DFT code for the band gap and the permittivities, and pydefect 0.10.1 for the correction"}, "notes": ["Charges from +1 to −1 were calculated, in a supercell of 72 atoms whose images lie 11.5 Å apart. There, at one mean-value k-point, away from Γ, VASP relaxed eight defect structures with PBEsol, and then, with r²SCAN, the best at each charge that the defect held. A relaxation stops, often at its first step in the second functional, once it is predicted to gain under 4 meV more in the first or 8 meV in the second, and that gain is counted. One that runs out of steps may have up to 50 meV left. The size correction (after Kumagai and Oba) uses a static permittivity of 30 to 32 by axis.", "This method can miss carriers that trap themselves on low-spin Co in its oxides, so it may miss one on Rh here, and a shallow level may in truth be deep.", "Only the nearest neighbours are listed, so longer bonds may be left out.", "A shallow level's depth isn't the hybrid's own, since the model takes its mass and permittivity from the study in r²SCAN."], "caution": "Some of these results are doubtful; see the notes after them.", "structure": {"cell": {"a": 6.239, "b": 6.199, "c": 6.256, "beta": 113.52}, "sites": [["Rh", "4e", 0.2058, 0.0158, 0.2032], ["Sb", "4e", 0.3421, 0.6237, 0.1402], ["P", "4e", 0.1488, 0.1364, 0.8273]], "relaxed_in": "r²SCAN", "starting_structure": "a calculated one from the Alexandria database"}, "values": {"host_band_gap_eV": 0.73, "stable_charges": [0, -1], "transition_levels": [{"charges": "0/-1", "above_valence_band_eV": 0.0, "below_conduction_band_eV": 0.73, "kind": "shallow acceptor"}]}, "ground_state": {"method": "r²SCAN", "program": "our DFT code", "energy_above_hull_meV_per_atom": 0, "magnetic_order": "none"}, "notes_on_the_results": {"notes": ["VASP then ran HSE06 on two of the defect's structures and on the perfect cell, with the atoms held. Those are the states that were stable in r²SCAN or might become so, and the hybrid hasn't tested any other charge. The valence-band top is the perfect cell's highest level, moved by r²SCAN's step from its k-point to the true top, and the gap of 0.7 eV is HSE06's by our DFT code. These values leave out spin–orbit coupling, which narrows the ground state's gap by 0.04 eV.", "As the Fermi level rises through the gap, the defect's charge goes from 0 to −1. (0/−1) is shallow: no deeper state of its hole was found, and a hydrogen-like model with a calculated band mass of 0.33 free-electron masses binds it by under 0.01 eV. No positive state was found to be stable in the gap.", "Counting from the valence-band top, the study from r²SCAN's energies, in the same gap, has (0/−1) shallow, under 0.01 eV from the valence-band top by a hydrogen-like model.", "At a charge of −1, it has 3 Rh at 2.43 to 2.46 Å and 1 Sb at 2.63 Å, where P had 3 Rh at 2.35 Å and 1 Sb at 2.56 Å.", "In HSE06 some of the charge is in a band at a charge of 0, so that state is left out.", "These further numbers aren't settled. A state at a charge of 0 isn't counted, since some of the charge is in a band. If it is counted, then by HSE06's own states, at 0 and −1, (0/−1) lies 0.15 eV above the valence-band top. The energy of so spread a hole depends on the cell. At its one k-point, the perfect crystal's highest filled level lies 0.10 eV below the valence-band top, and the hole gains up to 0.10 eV by exchange with itself.", "The remaining notes are on the crystal's structure and ground state.", "Without spin–orbit coupling, a narrow gap in r²SCAN of a compound of Sb, Te, Hg or Tl can be too wide as well as too narrow."], "on_the_method": {"known_error": "Only two deep acceptors' levels were checked, which were 0.06 and 0.13 eV deeper than measured."}}, "run_times": {"this_property": ["Our DFT code, r²SCAN single point (12 atoms, 48 k-points): 12 s on 4 vCPUs (AMD EPYC).", "Our DFT code, HSE06 single point with band energies (12 atoms, 72 k-points, bands at 8 k-points): 3.5 min on 16 vCPUs (AMD EPYC).", "Our DFT code, r²SCAN single point with band energies (12 atoms, 96 k-points, bands at 4 k-points): 10 s on 4 vCPUs (AMD EPYC).", "Our DFT code, r²SCAN DFPT Γ-point phonons, permittivity and Born charges with their ground state (12 atoms, 180 k-points, 900-point k-mesh for the density and further k-points of its own for the field's response): 3.4 min on 16 vCPUs (AMD EPYC).", "pydefect, finite-size charge corrections, 8 runs: 2 s each on 4 vCPUs (AMD EPYC), summing to 16 s.", "Its runs, timed or not, include those on the perfect crystal, and the semilocal search for the defect's structures."]}}